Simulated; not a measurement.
{"formula": "Zr2Co3Sn", "space_group": "P6_3/mmc", "property": "Mössbauer parameters", "of": {"nucleus": "119Sn"}, "method": {"name": "r²SCAN", "program": "dft", "known_error": "In our tests its isomer shifts missed 27 measured ones by 0.12 mm/s on average, and its splittings were typically a quarter off, and too large for tin(II)."}, "notes": ["The parameters are for atoms at rest. Velocities are for the γ ray of 23.87 keV. The splitting has the sign of eQVzz, for the excited level's tabulated quadrupole moment Q of −132 mb (Stone, IAEA, INDC(NDS)-0833, 2021).", "The hyperfine field rests on the calculated magnetic order, leaves out its orbital and dipolar parts, and isn't given as a value. At Sb in Pd₂MnSb it was 15% too large (Phys. Rev. C 13, OSTI 7362589).", "The isomer shift is against CaSnO₃ or SnO₂, from the density at the nucleus by a straight line that is fitted to the measured shifts of 27 sites. How well it ranks similar crystals hasn't been tested.", "Spin–orbit coupling is left out, which can move the gradients at and beside Sn. In our tests it moved some heavy elements' by next to nothing, and Bi's in Bi₂Se₃ by over half.", "The gradients are those of the magnetic state, whose order, uneven filling of the orbitals or slight distortion can give a site a gradient or an asymmetry that the structure's symmetry forbids.", "The remaining notes are on the crystal's structure and ground state.", "r²SCAN puts the magnetic metals Cr, Fe and Co too low in energy beside many of their compounds, so one that has been made can seem unstable, most of all where that element is among its competing phases.", "r²SCAN can give a metal moments that are too large, or that the real one lacks, and can choose the wrong order."], "values": {"sites": {"Sn": {"isomer_shift_mm_per_s": 1.41, "quadrupole_splitting_mm_per_s": -0.06, "Vzz_1e21_V_per_m2": 0.73, "asymmetry": 0, "Vzz_axis": "along c", "contact_hyperfine_field_T": null}}}, "structure": {"cell": {"a": 5.191, "c": 8.258}, "sites": [["Zr", "4f", "1/3", "2/3", 0.0678], ["Co", "6h", 0.8169, 0.6338, 0.25], ["Sn", "2a", 0, 0, 0]], "relaxed_in": "r²SCAN", "starting_structure": "a guess, made by putting other elements into a known structure and scaling its cell"}, "ground_state": {"method": "r²SCAN", "program": "dft", "energy_above_hull_meV_per_atom": 117, "magnetic_order": "antiferromagnetic"}, "notes_on_the_results": {"notes": ["At Sn the calculation gives a contact hyperfine field of zero.", "By Löwdin's projections, Sn's valence shell holds 1.36 s and 3.44 p electrons, of which the p orbital along the axis of Vzz holds 1.17 electrons, and the two across it 1.14 each on average. These counts move charge from anions to cations, so they compare only between sites with like neighbours, and to about 0.03 electron. In our tests an imbalance of under 0.2 electron followed the gradient poorly. In a few test crystals an s electron was worth about +3.6 mm/s of shift, and a p electron −0.4."]}, "run_times": {"this_property": ["r²SCAN single point with electric field gradients, 2 runs (12 atoms, spin-polarised): 41 s (600 k-points) and 70 s (1,152 k-points) on 16 vCPUs (AMD EPYC).", "r²SCAN single point (12 atoms, 600 k-points, spin-polarised): 56 s on 16 vCPUs (AMD EPYC).", "Together these used 45 vCPU-minutes."]}}